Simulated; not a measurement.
{"formula": "Li3Pa2USe6", "space_group": "C2/m", "property": "magnetic ground state among collinear orders", "method": {"name": "r²SCAN", "program": "dft", "known_error": "On compounds of Ce, Yb and the actinides in our tests, it told rightly whether a magnet has a net moment or is an antiferromagnet in 29 of 41, and gave moments to 30 of 43 that have no magnetic order. Its competing phases and elements may have used any of our builds. Put on one zero, their energies agreed within 0.13 meV per atom in nine of ten, but about one magnetic run in fifty ended in another state."}, "notes": ["The moments are spins alone, and a site's is that within a sphere whose radius is about 0.4 of its atom's shortest bond.", "A label such as Se3 counts that element's sites, in the structure's order.", "The values with spin–orbit coupling rest on a further run, with no atom moved and the spins started along c. All the others leave it out. A small change in an actinide's spin doesn't show that the coupling matters little.", "Few compounds of Pa have been made, so a missing competing phase is likelier than usual.", "A partly filled 5f shell has several states in r²SCAN, and a calculation can end in one that is up to 0.1 eV per atom above the lowest, with another gap and another ranking of the magnetic orders.", "The moments on protactinium and uranium are the spins alone, without the orbital moment, which opposes the spin and is usually as large or larger. The real moments on protactinium and uranium, and their order, may be quite different, or they may vanish.", "r²SCAN puts the filled 5f levels of protactinium and uranium too high and the empty ones too low, which can close a gap.", "r²SCAN can give a metal moments that are too large, or that the real one lacks, and can choose the wrong order."], "caution": "Some of these results are doubtful; see the notes after them.", "values": {"magnetic_order": "antiferromagnetic", "kind_of_order_is_decided_in_this_method": false, "net_moment_μB_per_formula_unit": 0.0, "site_moments_μB": {"Pa": [1.33, -1.33], "U": [2.57, -2.57], "Se3": [0.03, -0.03]}, "with_spin_orbit": {"sizes_of_spin_moments_μB": {"Pa": 1.25, "U": 2.44}}, "without_it_on_the_same_k_points": {"sizes_of_spin_moments_μB": {"Pa": 1.33, "U": 2.57}}, "list_of_orders": [{"order": "the ground state's order (spins opposed in none of the Pa–Pa pairs at 3.68 Å, none of the Pa–U pairs at 4.23 Å, half at 7.08 Å and all at 7.10 Å)", "energy_meV_per_magnetic_atom": -2.0}, {"order": "parallel spins", "energy_meV_per_magnetic_atom": 0}, {"order": "Pa opposed to U (spins opposed in none of the Pa–Pa pairs at 3.68 Å, all of the Pa–U pairs at 4.23 Å, all at 7.08 Å and all at 7.10 Å)", "energy_meV_per_magnetic_atom": 24}, {"order": "spins opposed in all of the Pa–Pa pairs at 3.68 Å, none of the Pa–U pairs at 4.23 Å, half at 7.08 Å and none at 7.10 Å (1.0 μB on Pa)", "energy_meV_per_magnetic_atom": 105}]}, "structure": {"cell": {"a": 17.888, "b": 4.015, "c": 8.191, "beta": 104.34}, "sites": [["Li", "2a", 0, 0, 0], ["Li", "4i", 0.3318, 0, 0.6626], ["Pa", "4i", 0.3238, 0, 0.1447], ["U", "2c", 0, 0, 0.5], ["Se", "4i", 0.1577, 0, 0.1033], ["Se", "4i", 0.169, 0, 0.5886], ["Se", "4i", 0.5056, 0, 0.7606]], "relaxed_in": "r²SCAN", "starting_structure": "a calculated one from the Alexandria database"}, "ground_state": {"method": "r²SCAN", "program": "dft", "energy_above_hull_meV_per_atom": 29}, "notes_on_the_results": {"notes": ["By their coarse meshes of k-points, the list's energies can be several meV off.", "The magnetic order is undecided, since the lowest states are too close to rank with confidence. One of them has a net moment of 7.0 μB per formula unit, and the values are for another. Spins are parallel out to 6.80 Å, and opposed in half of the Pa–U pairs at 7.08 Å and in all at 7.10 Å.", "This is the lowest state found from 15 collinear starts. The list's distances and energies, per Pa or U atom, are from rougher runs with fewer k-points, on the structure relaxed from parallel spins. With the full k-points, and relaxed only where that promised a gain, this state lies 1.9 meV per Pa or U atom below parallel spins. Relaxing this order promised next to no gain, so its structure is the one to which the parallel start relaxed. The list leaves out further states, from +25 up."]}}